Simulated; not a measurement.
{"material": "amorphous SiO₂/largely crystalline HfO₂ with an oxide layer of 75% Ca and 25% Sn", "family": "dipole layers between amorphous silica and largely crystalline hafnia", "design": {"dopant": "Sn", "codopant": "Ca", "share": 75}, "added_cations_1e14_per_cm2": {"Ca": 5.44, "Sn": 1.81}, "method": "Learned potentials made this structure. NEP89 quenched the two films, and PET-MAD relaxed them, and then, with every mass set to 25 u, melted the middle of the stack at 5000 K, held it at 3200 K for 4.5 ps, cooled it to 1400 K in 9 ps and then to 100 K, and relaxed it. r²SCAN at 500 eV (PAW, Γ point, dipole correction) then relaxed it for up to 12 steps, towards 0.12 eV/Å. Atoms tagged 0 stayed where the potentials put them, and those tagged 2 moved as one body. The undoped stacks' and crystalline oxides' values were calculated beforehand in the DFT code, with the same PAW files. A threshold shift is the vacuum step of a blank, which is the same stack with a layer of HfO₂, less this stack's.", "check_against_measurements": "This method missed its check: for six elements, differences between mean shifts were 0.32 V off, where 0.25 was allowed and predicting no change gives 0.44. That supports a large change's direction, and not its size. The other quantities are unchecked. No measured shift was compared for Ca. No measured shift was compared for Sn.", "limits": "There is no silicon channel, gate metal or fixed charge, and the layer was put at the interface by hand. The potentials have no explicit long-range electrostatics. PET-MAD's energies favour large dipoles more than r²SCAN's do, so it probably exaggerates differences between layers. The slab's free faces can set its gap. The melt's height is fixed by an assumed volume for each oxide, which the added thickness mostly repeats.", "note": "This is one small glass. Its step scatters from glass to glass by 0.6 to 1.2 V, depending on the layer, so only the mean of many is a prediction. A state's shares are as the DFT code divides it among the atoms, and another division would give other shares.", "zero_of_the_shifts": "The blank only adds HfO₂ to HfO₂, which should shift nothing, yet its vacuum step lies 0.26 ± 0.05 V from that of the stack with no layer, for an unknown cause. So the zero of these shifts is unsure by about that much, and those from the blank were mostly more negative than the measured ones.", "threshold_shift_of_all_cells_V": {"mean": -0.666, "standard_error": 0.08, "cells": 123, "mean_from_the_stack_with_no_layer": -0.394}, "r2SCAN": {"vacuum_step_hafnia_less_silica_eV": -0.496, "slab_gap_eV": 3.275, "highest_filled_state_shares": {"O": 0.94, "Si": 0.0, "Hf": 0.04, "Ca": 0.01, "Sn": 0.0}, "lowest_empty_state_shares": {"O": 0.59, "Si": 0.07, "Hf": 0.02, "Ca": 0.03, "Sn": 0.28}, "threshold_shift_V": -1.179, "largest_force_left_eV_per_angstrom": 0.093, "dopants": {"Ca": {"effective_coordination_number": 4.82, "oxygen_bond_angstrom": 2.35, "share_of_its_oxygens_on_Si": 0.58, "share_of_its_oxygens_on_Hf": 0.54}, "Sn": {"effective_coordination_number": 4.42, "oxygen_bond_angstrom": 1.977, "share_of_its_oxygens_on_Si": 0.78, "share_of_its_oxygens_on_Hf": 0.11}}, "Si_O_Si_bridges": 40, "oxygens_on_one_Si": 16, "O_O_bonds": 0}, "structure_from_the_learned_potentials": {"cell_angstrom": [10.5, 10.5, 29.0], "elements": "O O O Si O O O Si Si Si O O O O Si O O O O O O O O O O Si Si O O O Si Si O Si O O Si O O O Si Si Si O Si O O Si O O O O O O O O Si O Si O O Si Si O Si O Si Si O Si O O O Hf O O Hf O O Hf O O O Hf O O Hf Hf Hf O O Hf Hf O O O Hf Hf O O O O O O O Hf O Hf Hf Hf O O O O O O O Hf O O Hf O O Hf O Hf O O O Hf Hf O Hf O O O O O O O O Hf Hf O Ca Sn O Ca O Ca Ca O O O O O Ca Ca O Sn O O", "tags": "100111011010110110000010100110101110001000001010011100100010110000110111221221111112122221112211212222122111121212221111221121111111212112222121111111111111111111", "positions_angstrom": [[7.762, 5.943, 11.971], [8.244, 7.063, 5.274], [1.873, 1.411, 7.094], [1.67, 5.679, 11.701], [6.978, 3.872, 15.535], [2.317, 6.203, 10.278], [1.326, 9.439, 7.363], [6.787, 5.469, 10.729], [0.153, 3.08, 9.553], [7.905, 9.722, 8.57], [9.054, 3.368, 12.882], [9.821, 8.393, 6.553], [6.742, 3.905, 10.5], [0.585, 9.449, 11.746], [4.308, 3.884, 6.483], [0.773, 6.572, 12.735], [5.497, 4.272, 13.001], [9.495, 9.501, 8.9], [7.973, 9.884, 5.359], [5.726, 4.216, 5.76], [7.394, 2.097, 5.627], [3.8, 10.243, 7.588], [2.659, 0.498, 12.07], [7.485, 3.846, 7.676], [7.506, 6.039, 9.357], [7.238, 3.66, 6.063], [0.405, 1.994, 6.843], [10.105, 2.09, 10.76], [3.978, 3.686, 10.781], [1.698, 5.361, 7.83], [7.197, 9.972, 11.689], [2.68, 9.256, 8.21], [1.765, 3.346, 9.36], [2.15, 9.624, 11.375], [7.104, 1.032, 12.015], [7.784, 0.582, 7.689], [1.443, 4.853, 6.299], [3.001, 4.612, 5.788], [3.622, 2.647, 13.258], [8.394, 4.509, 5.285], [8.338, 4.94, 8.534], [3.43, 1.327, 7.483], [1.965, 6.646, 8.769], [0.536, 7.417, 8.826], [9.983, 9.733, 12.91], [4.382, 4.26, 8.087], [9.434, 4.172, 9.434], [0.031, 8.687, 7.955], [7.431, 8.528, 7.531], [2.38, 9.681, 9.762], [2.955, 8.355, 11.964], [5.901, 9.151, 12.139], [0.649, 3.451, 6.206], [0.347, 5.81, 5.496], [7.205, 9.968, 9.989], [4.195, 2.248, 6.396], [9.213, 5.822, 5.811], [9.158, 5.789, 7.438], [4.071, 3.983, 12.381], [9.852, 1.128, 5.963], [6.038, 8.904, 15.553], [2.37, 1.595, 13.232], [8.248, 0.815, 6.135], [3.086, 7.684, 8.15], [8.273, 8.459, 6.116], [10.147, 2.132, 8.238], [6.357, 4.602, 16.801], [3.454, 3.435, 9.304], [3.798, 1.894, 8.955], [10.126, 2.255, 12.412], [0.484, 4.617, 11.299], [5.382, 6.3, 10.888], [9.218, 1.021, 21.45], [5.294, 9.858, 22.151], [1.679, 0.862, 17.547], [4.02, 2.715, 23.348], [5.493, 6.178, 21.838], [9.534, 7.93, 21.006], [9.841, 5.701, 19.798], [4.276, 4.341, 19.142], [5.405, 2.651, 19.742], [7.215, 4.801, 18.183], [0.817, 1.843, 19.911], [2.914, 7.74, 23.094], [10.49, 6.103, 17.366], [1.126, 4.391, 21.655], [5.387, 2.645, 21.808], [7.847, 0.978, 22.986], [0.456, 6.387, 21.638], [8.207, 7.922, 18.105], [4.755, 8.139, 17.952], [4.977, 10.411, 16.531], [2.673, 4.394, 22.957], [3.474, 9.695, 23.543], [8.95, 3.685, 21.152], [7.211, 6.935, 20.784], [0.055, 2.589, 21.915], [2.645, 1.025, 19.288], [6.093, 8.126, 22.64], [6.942, 5.966, 23.335], [3.88, 4.298, 21.312], [6.408, 4.364, 21.431], [2.948, 5.828, 18.391], [8.808, 9.499, 22.948], [1.219, 8.336, 22.185], [6.384, 0.909, 19.207], [9.085, 6.04, 14.392], [1.142, 10.11, 16.005], [8.779, 4.135, 19.18], [8.068, 7.6, 22.509], [4.777, 6.956, 13.971], [9.216, 2.648, 23.467], [2.731, 3.196, 18.638], [1.542, 2.724, 23.52], [1.644, 6.149, 23.399], [1.198, 0.732, 21.979], [6.061, 9.452, 20.07], [6.5, 7.749, 19.076], [10.121, 9.851, 19.356], [5.044, 6.278, 19.724], [10.305, 9.828, 21.386], [3.947, 7.768, 21.436], [3.272, 9.162, 15.954], [1.308, 4.687, 17.782], [6.231, 0.035, 23.726], [4.668, 7.595, 15.865], [8.525, 9.235, 12.338], [2.714, 9.582, 19.558], [9.847, 0.458, 16.559], [3.283, 7.674, 19.415], [10.032, 1.219, 18.411], [1.377, 7.191, 19.862], [7.98, 4.292, 22.833], [0.522, 8.509, 17.012], [6.511, 0.917, 21.421], [10.43, 9.175, 14.377], [1.148, 2.572, 12.824], [6.741, 2.73, 23.316], [9.372, 6.024, 22.845], [3.897, 0.919, 21.472], [4.098, 6.006, 23.357], [10.162, 7.603, 18.708], [2.773, 1.114, 23.119], [8.171, 1.934, 18.976], [6.844, 5.703, 14.164], [9.555, 5.341, 12.63], [4.457, 0.826, 18.27], [6.476, 2.366, 13.866], [2.963, 5.181, 12.563], [3.308, 2.754, 16.051], [7.631, 2.089, 10.014], [1.866, 4.507, 15.995], [5.995, 6.149, 16.348], [2.102, 0.999, 14.7], [5.047, 1.39, 15.369], [4.94, 3.95, 17.266], [8.297, 9.312, 16.247], [0.485, 6.731, 15.233], [10.204, 3.334, 18.042], [4.725, 7.613, 12.149], [9.775, 0.84, 13.095], [6.805, 10.497, 17.492]]}, "structure_after_r2SCAN": {"cell_angstrom": [10.5, 10.5, 29.0], "elements": "O O O Si O O O Si Si Si O O O O Si O O O O O O O O O O Si Si O O O Si Si O Si O O Si O O O Si Si Si O Si O O Si O O O O O O O O Si O Si O O Si Si O Si O Si Si O Si O O O Hf O O Hf O O Hf O O O Hf O O Hf Hf Hf O O Hf Hf O O O Hf Hf O O O O O O O Hf O Hf Hf Hf O O O O O O O Hf O O Hf O O Hf O Hf O O O Hf Hf O Hf O O O O O O O O Hf Hf O Ca Sn O Ca O Ca Ca O O O O O Ca Ca O Sn O O", "tags": "100111011010110110000010100110101110001000001010011100100010110000110111221221111112122221112211212222122111121212221111221121111111212112222121111111111111111111", "positions_angstrom": [[7.859, 5.985, 11.903], [8.244, 7.063, 5.274], [1.873, 1.411, 7.094], [1.747, 5.694, 11.673], [7.272, 3.982, 15.395], [2.378, 6.214, 10.254], [1.326, 9.439, 7.363], [6.833, 5.517, 10.705], [0.18, 3.091, 9.546], [7.905, 9.722, 8.57], [9.121, 3.406, 12.857], [9.821, 8.393, 6.553], [6.813, 3.951, 10.448], [0.649, 9.541, 11.718], [4.308, 3.884, 6.483], [0.85, 6.62, 12.658], [5.609, 4.343, 12.933], [9.495, 9.501, 8.9], [7.973, 9.884, 5.359], [5.726, 4.216, 5.76], [7.394, 2.097, 5.627], [3.8, 10.243, 7.588], [2.757, 0.581, 11.969], [7.485, 3.846, 7.676], [7.525, 6.078, 9.318], [7.238, 3.66, 6.063], [0.405, 1.994, 6.843], [10.149, 2.099, 10.753], [4.023, 3.728, 10.753], [1.698, 5.361, 7.83], [7.25, 10.001, 11.668], [2.68, 9.256, 8.21], [1.786, 3.354, 9.336], [2.215, 9.686, 11.351], [7.211, 1.072, 11.937], [7.784, 0.582, 7.689], [1.443, 4.853, 6.299], [3.001, 4.612, 5.788], [3.699, 2.726, 13.21], [8.394, 4.509, 5.285], [8.338, 4.94, 8.534], [3.43, 1.327, 7.483], [1.965, 6.646, 8.769], [0.536, 7.417, 8.826], [10.042, 9.774, 12.882], [4.382, 4.26, 8.087], [9.457, 4.181, 9.424], [0.031, 8.687, 7.955], [7.431, 8.528, 7.531], [2.396, 9.703, 9.742], [3.017, 8.422, 11.951], [5.955, 9.202, 12.158], [0.649, 3.451, 6.206], [0.347, 5.81, 5.496], [7.196, 9.951, 9.975], [4.195, 2.248, 6.396], [9.213, 5.822, 5.811], [9.158, 5.789, 7.438], [4.171, 4.046, 12.349], [9.852, 1.128, 5.963], [6.272, 8.874, 15.425], [2.479, 1.653, 13.155], [8.248, 0.815, 6.135], [3.086, 7.684, 8.15], [8.273, 8.459, 6.116], [10.147, 2.132, 8.238], [6.641, 4.658, 16.684], [3.471, 3.438, 9.299], [3.798, 1.894, 8.955], [10.182, 2.276, 12.402], [0.556, 4.631, 11.274], [5.445, 6.37, 10.874], [9.547, 1.042, 21.282], [5.623, 9.879, 21.982], [1.945, 0.88, 17.432], [4.35, 2.736, 23.18], [5.822, 6.2, 21.67], [9.858, 7.952, 20.83], [10.14, 5.725, 19.647], [4.566, 4.371, 18.986], [5.687, 2.67, 19.572], [7.503, 4.858, 18.056], [1.139, 1.886, 19.768], [3.243, 7.762, 22.926], [10.758, 6.108, 17.228], [1.455, 4.412, 21.487], [5.716, 2.666, 21.64], [8.177, 1.0, 22.818], [0.785, 6.409, 21.47], [8.506, 7.948, 17.941], [5.038, 8.215, 17.847], [5.283, 10.471, 16.336], [3.003, 4.415, 22.789], [3.804, 9.717, 23.375], [9.279, 3.702, 20.983], [7.522, 6.972, 20.604], [0.384, 2.61, 21.747], [2.958, 1.059, 19.153], [6.422, 8.148, 22.472], [7.271, 5.987, 23.167], [4.209, 4.32, 21.144], [6.737, 4.385, 21.263], [3.268, 5.88, 18.161], [9.137, 9.521, 22.78], [1.548, 8.357, 22.017], [6.678, 0.94, 19.022], [9.203, 6.121, 14.324], [1.401, 10.134, 15.925], [9.077, 4.164, 19.033], [8.398, 7.621, 22.341], [4.836, 6.966, 13.938], [9.546, 2.669, 23.299], [3.016, 3.24, 18.453], [1.872, 2.745, 23.352], [1.973, 6.171, 23.231], [1.527, 0.754, 21.811], [6.396, 9.479, 19.885], [6.806, 7.751, 18.909], [10.428, 9.878, 19.198], [5.345, 6.29, 19.554], [10.634, 9.85, 21.218], [4.276, 7.79, 21.268], [3.531, 9.238, 15.854], [1.606, 4.718, 17.612], [6.56, 0.056, 23.558], [4.851, 7.636, 15.829], [8.589, 9.267, 12.3], [3.004, 9.61, 19.392], [10.111, 0.467, 16.457], [3.577, 7.702, 19.277], [10.33, 1.264, 18.282], [1.689, 7.195, 19.694], [8.309, 4.313, 22.665], [0.829, 8.496, 16.877], [6.84, 0.938, 21.253], [10.516, 9.192, 14.322], [1.206, 2.587, 12.801], [7.07, 2.752, 23.148], [9.701, 6.046, 22.677], [4.226, 0.94, 21.304], [4.428, 6.028, 23.189], [10.445, 7.622, 18.573], [3.102, 1.136, 22.95], [8.46, 1.973, 18.826], [6.955, 5.826, 14.088], [9.636, 5.379, 12.589], [4.743, 0.868, 18.073], [6.784, 2.491, 13.752], [3.053, 5.236, 12.529], [3.597, 2.783, 15.924], [7.682, 2.112, 9.958], [2.123, 4.522, 15.817], [6.212, 6.197, 16.276], [2.288, 1.005, 14.602], [5.334, 1.44, 15.158], [5.253, 3.938, 17.122], [8.578, 9.313, 16.083], [0.668, 6.758, 15.126], [10.506, 3.368, 17.909], [4.777, 7.666, 12.145], [9.804, 0.876, 13.099], [7.098, 10.563, 17.286]]}, "run_times": ["melt and quench of 2 cells with the learned potential PET-MAD, 64 runs (162 atoms): 1,901 to 6,134 s each on 4 vCPUs (AMD EPYC, Intel Xeon).", "r²SCAN relaxation, 128 runs (162 atoms): 123 to 1,045 s each on 16 vCPUs (AMD EPYC, Intel Xeon).", "HSE06 single point, 4 runs (162 atoms): 644 to 1,051 s each on 16 vCPUs (Intel Xeon)."]}